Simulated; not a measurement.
{"formula": "Au8In2Ga", "space_group": "Immm", "property": "relaxed structure and formation energy", "method": {"name": "r²SCAN", "program": "dft", "known_error": "On alloys and other crystals with few anions or none in our tests, it missed measured formation enthalpies by 0.05 eV per atom and volumes by 1.5% on average. Its competing phases and elements may have used any of our builds. Put on one zero, their energies agreed within 0.13 meV per atom in nine of ten, but about one magnetic run in fifty ended in another state."}, "notes": ["DFT took every step of the relaxation. No distortion of lower symmetry was looked for, except any that an order of spins or orbitals brings, so the crystal may be unstable against one.", "The values with spin–orbit coupling rest on a further run, with no atom moved. All the others leave it out.", "The hull is built from a list of measured and predicted phases of these elements, in the same method. Most of those were relaxed by a learned potential and then loosely by DFT, which in a few left the potential's cell as it was.", "In our tests the cohesive energies of 22 transition metals missed by 0.4 eV per atom on average, and a compound carries its elements' errors in proportion.", "The states at the Fermi level are averaged over about 0.1 eV.", "A label such as Au1 counts that element's sites, in the structure's order.", "The formation energy is relative to fcc Au, tetragonal In and α-Ga.", "Our list of phases has no other structure of this formula, so none was compared."], "caution": "Some of these results are doubtful; see the notes after them.", "values": {"formation_energy_eV_per_atom": -0.123, "energy_above_hull_meV_per_atom": 23, "cohesive_energy_eV_per_atom": 3.31, "band_gap_eV": 0.0, "states_at_fermi_level_per_eV_per_atom": 0.28, "unenhanced_sommerfeld_coefficient_mJ_per_K2_per_mol_of_atoms": 0.65, "density_g_per_cm3": 15.2, "volume_Å3_per_atom": 18.62, "magnetic_order": "none", "formation_energy_with_spin_orbit_eV_per_atom": -0.122, "band_gap_with_spin_orbit_eV": 0.0, "states_at_fermi_level_with_spin_orbit_per_eV_per_atom": 0.28, "dimensions_of_bonding": 3, "is_polar": false, "nearest_neighbours_Å": {"Au–Ga": 2.54, "Au–In": 2.82, "Au–Au": 2.86}, "neighbours": {"Au1": "2 Ga at 2.79 Å, 8 Au at 2.93 to 3.45 Å and 2 In at 2.93 Å", "Au2": "8 Au (2 at 2.86, 4 at 2.97 and 2 at 2.98 Å) and 4 In (2 at 2.95 and 2 at 3.32 Å)", "Au3": "1 Ga at 2.54 Å, 3 In (2 at 2.82 and 1 at 3.10 Å) and 6 Au at 2.86 to 3.11 Å", "In": "12 Au at 2.82 to 3.32 Å [anticuboctahedron]", "Ga": "8 Au (4 at 2.54 and 4 at 2.79 Å) [distorted cube]"}, "lowest_mixture_of_other_formulas": [{"formula": "Au10In3", "space_group": "P6_3/m", "share_of_atoms": 0.76, "formation_energy_eV_per_atom": -0.131, "structure_is_from": "the Materials Project"}, {"formula": "Au3Ga2", "space_group": "Pnma", "share_of_atoms": 0.227, "formation_energy_eV_per_atom": -0.187, "structure_is_from": "Alexandria"}, {"formula": "AuIn", "space_group": "Cmcm", "share_of_atoms": 0.013, "formation_energy_eV_per_atom": -0.28, "structure_is_from": "our own calculations"}], "energy_above_that_mixture_meV_per_atom": 23, "lower_form_from_a_second_start": {"space_group": "Immm", "cell": {"a": 4.364, "b": 7.333, "c": 13.078}, "sites": [["Au", "4g", 0, 0.2159, 0], ["Au", "4i", 0, 0, 0.1986], ["Au", "8l", 0, 0.2588, 0.355], ["In", "4j", 0.5, 0, 0.3517], ["Ga", "2b", 0, 0.5, 0.5]]}}, "structure": {"cell": {"a": 4.58, "b": 6.641, "c": 13.468}, "sites": [["Au", "4g", 0, 0.24, 0], ["Au", "4i", 0, 0, 0.1866], ["Au", "8l", 0, 0.2338, 0.3648], ["In", "4j", 0.5, 0, 0.3241], ["Ga", "2b", 0, 0.5, 0.5]], "relaxed_in": "r²SCAN", "before_relaxation": {"source": "a calculated one from the Alexandria database", "space_group": "Immm", "cell": {"a": 4.586, "b": 6.794, "c": 13.607}, "sites": [["Au", "4g", 0, 0.244, 0], ["Au", "4i", 0, 0, 0.1855], ["Au", "8l", 0, 0.2392, 0.3622], ["In", "4j", 0.5, 0, 0.3261], ["Ga", "2b", 0, 0.5, 0.5]]}}, "notes_on_the_results": {"notes": ["Started from a learned potential's guess instead, DFT relaxes the crystal into another form, with space group Immm and 19.02 Å³ per atom, which is 4 meV per atom lower.", "Neighbours in that form: Au1 has 2 Ga at 2.70 Å, 2 In at 2.85 Å and 7 Au (4 at 2.90, 2 at 3.04 and 1 at 3.17 Å). Au2 has 8 Au (2 at 2.79, 4 at 2.90 and 2 at 3.04 Å) and 2 In at 2.96 Å. Au3 has 1 Ga at 2.59 Å, 5 Au (1 at 2.79 and 4 at 2.90 Å) and 3 In (2 at 2.89 and 1 at 3.23 Å). In has 10 Au at 2.85 to 3.23 Å. Ga has 8 Au (4 at 2.59 and 4 at 2.70 Å) [cube]. The shortest In–In distance is 3.88 Å.", "The other values and the later notes are of the crystal, and not of that form.", "The relaxed crystal is itself among the listed phases, one from Alexandria.", "No lower state came from starting with parallel spins."]}, "run_times": {"relaxation_and_ground_state": ["The learned potential PET-MAD, first guess at the structure, which DFT may not use (11 atoms): 11 s on 4 vCPUs (AMD EPYC).", "r²SCAN single point, 9 runs (11 atoms): from 12 s (144 k-points, light settings) to 28 s (432 k-points) on 4 vCPUs (AMD EPYC), summing to 2.5 min.", "r²SCAN single point (11 atoms, 480 k-points): 13 s on 16 vCPUs (AMD EPYC).", "r²SCAN relaxation, 4 runs (11 atoms): from 16 s (192 k-points, 8 steps) to 28 s (192 k-points, 11 steps) on 16 vCPUs (AMD EPYC), summing to 86 s.", "r²SCAN relaxation (11 atoms, 64 k-points, 6 steps): 16 s on 4 vCPUs (AMD EPYC).", "r²SCAN single point with band energies (11 atoms, 240 k-points, bands at 171 k-points): 17 s on 16 vCPUs (AMD EPYC).", "r²SCAN single point with density of states (11 atoms, 135 k-points, 1,080-point k-mesh for the density of states): 16 s on 16 vCPUs (AMD EPYC).", "r²SCAN+SOC single point with density of states (11 atoms, 135 k-points, 1,080-point k-mesh for the density of states): 41 s on 16 vCPUs (AMD EPYC).", "Together these used 58 vCPU-minutes."]}}